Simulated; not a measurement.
{"formula": "Ba6RhF", "space_group": "C2/m", "property": "magnetic ground state among collinear orders", "method": {"name": "r²SCAN+rVV10", "program": "dft", "known_error": "On metals with no moment on V to Ni or in an f shell in our tests, it told rightly whether a magnet has a net moment or is an antiferromagnet in 4 of 7, gave moments to 7 of 18 that have no magnetic order, and made weak magnets' moments several times too large. Its competing phases and elements may have used any of our builds. Put on one zero, their energies agreed within 0.13 meV per atom in nine of ten, but about one magnetic run in fifty ended in another state."}, "caution": "Some of these results are doubtful; see the notes after them.", "values": {"magnetic_order": "ferromagnetic", "kind_of_order_is_decided_in_this_method": true, "net_moment_μB_per_formula_unit": 0.87, "magnetisation_T": 0.028, "spin_polarisation_at_fermi_level_percent": -1, "list_of_orders": [{"order": "parallel spins", "energy_meV_per_magnetic_atom": 0}, {"order": "no moments", "energy_meV_per_magnetic_atom": 11.8}]}, "structure": {"cell": {"a": 7.704, "b": 13.195, "c": 7.678, "beta": 111.8}, "sites": [["Ba", "4i", 0.2392, 0, 0.7549], ["Ba", "8j", 0.238, 0.3483, 0.7422], ["Rh", "2a", 0, 0, 0], ["F", "2d", 0, 0.5, 0.5]], "relaxed_in": "r²SCAN+rVV10", "starting_structure": "a calculated one from the Alexandria database"}, "ground_state": {"method": "r²SCAN+rVV10", "program": "dft", "energy_above_hull_meV_per_atom": 83}, "notes_on_the_results": {"notes": ["By their coarse meshes of k-points, the list's energies can be several meV off.", "The polarisation is averaged over about 0.1 eV, and is negative since it favours the minority spin.", "The moment lies between the atoms. DFT often gives a metal weak moments that the real one lacks, so this one's may not be real.", "This is the lowest state found from seven collinear starts. The list's distances and energies, per Ba or F atom, are from rougher runs with fewer k-points, on the structure relaxed from parallel spins. With the two compared states relaxed and with the full k-points, the best other state lies 11.6 meV per Ba or F atom higher. Most of the moment lies outside the spheres of the atoms that count as magnetic, so these energies aren't couplings between those atoms' spins."]}}